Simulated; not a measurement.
{"formula": "Y3Al2", "space_group": "P4_2/mnm", "property": "relaxed structure and formation energy", "method": {"name": "r²SCAN", "program": "dft", "known_error": "On alloys and other crystals with few anions or none in our tests, it missed measured formation enthalpies by 0.05 eV per atom and volumes by 1.5% on average. Its competing phases and elements may have used any of our builds. Put on one zero, their energies agreed within 0.13 meV per atom in nine of ten, but about one magnetic run in fifty ended in another state."}, "notes": ["A learned potential took the relaxation's first steps, and DFT finished it. No distortion of lower symmetry was looked for, except any that an order of spins or orbitals brings, so the crystal may be unstable against one.", "The hull is built from a list of measured and predicted phases of these elements, in the same method. Most of those were relaxed by a learned potential and then loosely by DFT, which in a few left the potential's cell as it was.", "In our tests the cohesive energies of 22 transition metals missed by 0.4 eV per atom on average, and a compound carries its elements' errors in proportion.", "The states at the Fermi level are averaged over about 0.1 eV.", "A label such as Y1 counts that element's sites, in the structure's order.", "The formation energy is relative to hcp Y (ferromagnetic in r²SCAN, unlike the real metal; the moments lower that metal by about 40 meV per Y atom) and fcc Al.", "r²SCAN can give a metal moments that are too large, or that the real one lacks, and can choose the wrong order."], "structure": {"cell": {"a": 8.253, "c": 7.651}, "sites": [["Y", "4d", 0, 0.5, 0.25], ["Y", "4f", 0.1524, 0.1524, 0], ["Y", "4g", 0.2985, 0.7015, 0], ["Al", "8j", 0.3819, 0.3819, 0.1965]], "relaxed_in": "r²SCAN", "before_relaxation": {"source": "a calculated one from the Materials Project", "space_group": "P4_2/mnm", "cell": {"a": 8.236, "c": 7.678}, "sites": [["Y", "4d", 0, 0.5, 0.25], ["Y", "4f", 0.1531, 0.1531, 0], ["Y", "4g", 0.2994, 0.7006, 0], ["Al", "8j", 0.382, 0.382, 0.1975]]}}, "values": {"formation_energy_eV_per_atom": -0.397, "energy_above_hull_meV_per_atom": 0, "cohesive_energy_eV_per_atom": 4.31, "band_gap_eV": 0.0, "states_at_fermi_level_per_eV_per_atom": 0.67, "unenhanced_sommerfeld_coefficient_mJ_per_K2_per_mol_of_atoms": 1.58, "density_g_per_cm3": 4.09, "volume_Å3_per_atom": 26.06, "magnetic_order": "antiferromagnetic", "kind_of_order_is_decided_in_this_method": true, "net_moment_μB_per_formula_unit": 0.0, "dimensions_of_bonding": 3, "is_polar": false, "nearest_neighbours_Å": {"Al–Al": 2.76, "Y–Al": 3.07}, "neighbours": {"Y1": "4 Al at 3.32 Å and 10 Y (4 at 3.53, 4 at 3.67 and 2 at 3.83 Å)", "Y2": "6 Al (2 at 3.07 and 4 at 3.23 Å) and 5 Y (1 at 3.56 and 4 at 3.67 Å)", "Y3": "6 Al (4 at 3.11 and 2 at 3.13 Å) and 4 Y at 3.53 Å", "Al": "2 Al at 2.76 and 3.01 Å and 8 Y at 3.07 to 3.32 Å"}, "lowest_mixture_of_other_formulas": [{"formula": "Y2Al", "space_group": "Pnma", "share_of_atoms": 0.6, "formation_energy_eV_per_atom": -0.336, "structure_is_from": "the Materials Project"}, {"formula": "YAl", "space_group": "Pbcm", "share_of_atoms": 0.4, "formation_energy_eV_per_atom": -0.479, "structure_is_by_analogy": true}], "energy_above_that_mixture_meV_per_atom": -4}, "measured": ["Measured on Y3Al2 (phase not stated): density 4.101 g/cm³ (X-ray density).", "Measured: formation enthalpy -234.4 kJ/mol (Calvet calorimetry)."], "notes_on_the_results": {"notes": ["Another structure of this formula, one built by analogy with a form of Y₃Ga₂, in space group I4/mcm, lies 3 meV per atom below the crystal, which counts as a tie, and its volume is about 2% larger.", "The relaxed crystal is itself among the listed phases, one from the Materials Project, and the Materials Project or the COD lists a sample in its space group."]}, "run_times": {"relaxation_and_ground_state": ["r²SCAN single point, 2 runs (20 atoms): 13 s (5×5×5 k-mesh, light settings) and 32 s (3×3×3 k-mesh, spin-polarised) on 4 vCPUs (AMD EPYC).", "r²SCAN single point, 8 runs (20 atoms, spin-polarised): from 15 s to 49 s (both of those: 5×5×5 k-mesh, light settings) on 16 vCPUs (AMD EPYC), summing to 4.3 min.", "r²SCAN relaxation (20 atoms, 5×5×5 k-mesh, spin-polarised, 5 steps): 44 s on 16 vCPUs (AMD EPYC).", "r²SCAN single point, 2 runs (20 atoms, spin-polarised): 28 s (5×5×5 k-mesh, light settings) and 95 s (180 k-points) on 16 vCPUs (AMD EPYC).", "r²SCAN relaxation (20 atoms, 180 k-points, spin-polarised, 5 steps): 2.8 min on 16 vCPUs (Intel Xeon).", "r²SCAN single point with band energies (20 atoms, 180 k-points, bands at 114 k-points, spin-polarised): 1.8 min on 16 vCPUs (AMD EPYC).", "Together these used 3.2 vCPU-hours."]}}